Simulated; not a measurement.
{"series": "Guests put into the same voids of amorphous Ta₂N, in which only the guest changes", "guest": "Mg", "host": "amorphous Ta₂N", "what": "One extra Mg atom, put in turn into each cell's roomiest void and the roomiest that lies 4.5 Å or more from that, and the lowest way that was found out of the place in which it comes to rest. That can be the site of a host atom, which it has pushed away. These are single hops, often uphill or with neighbours moving too, and not a path across the film.", "method": "Plane-wave PAW DFT in our DFT code, in neutral cells at the host's own lattice, with a Gaussian smearing of 0.1 eV and no vibrational terms. r²SCAN relaxed the atoms to about 0.025 eV/Å, and ran climbing-image elastic bands to 0.06, at the one k-point (¼, ¼, ¼) and without the program's default test that a top has only one unstable direction. Its energies are single points with a search for lower electronic states, on a shifted 2×2×2 mesh, with a smooth cutoff centred on 510 eV, and are extrapolated to no smearing. PBEsol and RPBE have the same structures, scaled to the host's volume in that functional, with no relaxation or search of their own, so a very low barrier can come out negative. They start from r²SCAN's state, or for a foreign guest from V to Ni afresh, with a moment on it.", "search": "The learned potential PET-MAD-S 1.6 let the guest fall, up to six times, to any lower state that it found within 2 Å or behind a barrier under 0.3 eV. It then pulled it in up to 16 directions until it rested in a well 2 Å or more away, and relaxed up to six of those paths. r²SCAN ran up to four of the lowest. From r²SCAN's start, another learned potential then made bands to up to 32 points around the guest, and r²SCAN ran up to three of the lowest. Where r²SCAN met a lower start, both searches proposed again from there, for up to six rounds in all. r²SCAN's lowest band from the last start that moves the guest 1.8 Å or more is given, with any that ends in a well preferred. In 1 of the voids a like guest's result pointed to a much lower path or site, so its path, or its whole structure with this guest in its place, was tried too, with more rounds from any lower start. ", "definitions": "The solution energy is the cell's with the guest, less the host's and that of an atom of the guest's element. Where the host relaxed to a lower state once the guest was taken out, that state is the reference (host_settled_by_eV). The barrier is the path's top over its start, and the top over the element is the sum of those two. Any settling of the glass along the path counts in its top and end. An element's reference is its crystal, relaxed in each functional: hexagonal close-packed Mg. A rate is (kT/h) exp(−barrier/kT), with that prefactor assumed, for a guest that is already at the start. It ignores the hop back, and so is no rate of diffusion. Neighbours lie within 0.45 Å of the sum of the two covalent radii. Charges and volumes are Bader's, and are null where the program warned of unstable basins at or beside the guest, and for Be, whose charges proved erratic. Moments are Hirshfeld's, and in a host that is otherwise no magnet a small one on the cell alone may be an artefact. atoms_near lists those within 3.6 Å of the guest, by their x, y and z from it in Å. band is at the one k-point, and gives each image's distance of the guest from its start in Å, and its energy in eV. Of the other bands, an unfinished one was usually stopped as too high, so its top is no saddle, and one to no well ends under 0.05 eV below its top. band's_warnings are the program's own codes. estimated_change_at_a_relaxed_volume_eV comes from the pressures and the bulk modulus, and isn't included in any value.", "lab_check": "This missed its check. It rests on three loose measurements of Cu's activation energy, with a mark of 25% on average. The last probably includes the energy of solution, and our mean top over the element is 58% under it. We found no value that we could use for amorphous Ta–N, Ta–Si–N, Ti–Si–N, W–N or a carbide. In 32 scored cases in metallic glasses the same barrier was on average 53% off, and too low in all. So these single hops' barriers and rates shouldn't be taken for those of long-range diffusion. No solution energy was checked.", "known_errors": "Sites differ, so in nitrides and carbides a case's mean solution energy has a standard error of about 0.24 eV (34% of its typical size), and its mean barrier one of 0.23 eV (18%). In other hosts those are 0.16 eV (26%) and 0.18 eV (16%). A missed path leaves a barrier too high, and a missed site leaves a solution energy too high and usually its barrier too low. A settling of the glass that no run exposed counts as binding, and leaves a solution energy too low. The later rounds of the search lowered the first round's top by over 0.1 eV in 161 of 791 voids. In 5% of hops the motion across the top is chiefly the host's, so the barrier of the guest's own step may differ. In 15 cases, a search twice as hard from another seed moved 90 solution energies by a mean of 0.24 eV (31% of their mean size): 22 down and 14 up by over 0.1 eV, and at worst by 2.0. It moved 88 barriers by a mean of 0.29 eV (22% of their mean size): 22 down and 24 up by over 0.1 eV, and at worst by 2.5. It moved those 15 cases' mean barriers by a mean of 0.16 eV (12% of their mean size). Going from the one k-point to the mesh moved 1309 barriers of voids and vacancies by a mean of 0.05 eV (5% of their mean size), and a 3×3×3 mesh then moved 16 voids' barriers by a mean of 0.02 eV (1% of their mean size). VASP's r²SCAN, on the same structures, differed from 23 barriers by a mean of 0.005 eV (0.5% of their mean size). The test of a top's order left 13 voids' barriers unchanged, 12 of them in metallic glasses. Three more, in trial cells of nitrides, gave no comparison, as the repeat found a lower start. No larger cell was tried.", "the_host": {"cells": "3 periodic cells with no surface, chosen from four or five for a low energy and no strong Bragg peak, though so small a cell can be partly ordered or demixed. Learned potentials quenched them from the melt (NEP89, under 1 GPa, at about 600 K/ps; PET-MAD-S 1.6 at about 3000 K/ps), with springs to keep hot anions from pairing. The learned PET-MAD-S 1.6 annealed each briefly and kept whichever of 460 or more local disturbances, swaps of unlike atoms among them, lowered it, and r²SCAN relaxed it to about zero stress. Such a glass can still settle further, and a deposited film can be more porous, less pure or crystalline.", "atoms_in_a_cell": {"N": 36, "Ta": 72}, "in_r²SCAN_without_spin": {"density_g_cm3": 14.87, "one_cell's_rough_bulk_modulus_GPa": 240, "states_at_the_Fermi_level_per_eV_and_atom": 0.42, "mean_Bader_charges_e": {"N": -1.76, "Ta": 0.88}}}, "over_the_voids": {"solution_energy_eV": {"count": 6, "mean": {"r²SCAN": 0.6, "PBEsol": 0.55, "RPBE": 0.71}, "r²SCAN's_range": [-1.07, 1.79], "r²SCAN's_standard_error": 0.39, "methods'_agreement_beyond_0.05_eV": {"on_each_member's_sign": {"agree": 6, "disagree": 0}, "on_each_pair's_order": {"agree": 14, "disagree": 0, "too_close_to_tell": 1}}}, "barrier_eV": {"count": 6, "mean": {"r²SCAN": 2.0, "PBEsol": 1.93, "RPBE": 1.82}, "r²SCAN's_range": [1.02, 2.81], "methods'_agreement_beyond_0.05_eV": {"on_each_member's_sign": {"agree": 6, "disagree": 0}, "on_each_pair's_order": {"agree": 14, "disagree": 1}}}, "top_over_the_element_eV": {"count": 6, "mean": {"r²SCAN": 2.61, "PBEsol": 2.48, "RPBE": 2.52}, "r²SCAN's_range": [1.74, 3.88], "methods'_agreement_beyond_0.05_eV": {"on_each_member's_sign": {"agree": 6, "disagree": 0}, "on_each_pair's_order": {"agree": 14, "disagree": 1}}}}, "voids": [{"cell": 1, "solution_energy_eV": {"PBEsol": 0.26, "RPBE": 0.43}, "barrier_eV": {"PBEsol": 2.06, "RPBE": 2.13}, "top_over_the_element_eV": {"PBEsol": 2.32, "RPBE": 2.56}, "end_over_start_eV": {"PBEsol": 1.08, "RPBE": 1.04}, "log10_of_the_hop's_rate_per_s": {"100 °C": {"r²SCAN": -17.8, "PBEsol": -14.9, "RPBE": -15.9, "spread": 2.9}, "400 °C": {"r²SCAN": -3.9, "PBEsol": -2.3, "RPBE": -2.8, "spread": 1.6}}, "host_settled_by_eV": {"r²SCAN": 0.3}, "in_r²SCAN": {"start's_distance_from_the_void_Å": 0.9, "at_the_start": {"neighbours": {"N": {"count": 3, "shortest_Å": 2.04, "mean_Å": 2.27}, "Ta": {"count": 10, "shortest_Å": 2.71, "mean_Å": 3.01}}, "charge_e": 1.62, "volume_Å³": 5.2, "moment_μB": 0.0, "atoms_near": "N 0.36 0.33 -1.98; N -2.15 0.56 -0.40; N -1.24 -1.15 1.88; N -0.33 2.50 0.74; Ta 0.59 -1.80 -1.94; Ta -1.22 1.28 2.07; Ta 1.73 1.75 1.57; Ta -0.26 -2.83 0.76; Ta -2.72 -1.24 0.38; Ta 2.61 0.75 -1.36; Ta -1.75 -0.20 -2.64; N 3.11 0.23 0.59; Ta -1.73 2.52 -0.88; Ta 0.39 -0.66 3.10; Ta 2.63 -1.93 0.14; N 1.99 2.61 -0.43"}, "host_atoms_displaced_over_1_Å_at_the_start": {"N": 2}, "rise_in_the_cell's_pressure_on_insertion_GPa": 1.04, "estimated_change_at_a_relaxed_volume_eV": {"solution_energy": -0.04, "barrier": -0.12}, "at_the_top": {"neighbours": {"N": {"count": 2, "shortest_Å": 2.28, "mean_Å": 2.31}, "Ta": {"count": 8, "shortest_Å": 2.6, "mean_Å": 2.99}}, "charge_e": 1.55, "volume_Å³": 6.1, "moment_μB": 0.0}, "moving_most_across_the_top": "the guest", "at_the_end": {"neighbours": {"N": {"count": 1, "shortest_Å": 2.19, "mean_Å": 2.19}, "Ta": {"count": 10, "shortest_Å": 2.63, "mean_Å": 2.95}}, "charge_e": 1.49, "volume_Å³": 5.3, "moment_μB": 0.0}, "jump_Å": 4.09, "neighbours_left_behind": 10, "other_atoms_that_moved_over_1_Å": ["Ta 1.3", "N 1.0"], "band": [[0.0, 0.0], [0.1, 0.26], [0.4, 0.69], [0.5, 1.17], [0.9, 1.32], [2.3, 2.25], [3.4, 1.57], [3.9, 0.88], [3.9, 0.8], [4.0, 1.19], [4.1, 1.04]], "band's_warnings": ["neb_end_point"], "other_bands'_tops_eV": ["2.25", "0.97 (to no well)", "0.97 (to no well)", "0.97 (to no well)", "2.56 (unfinished)", "2.62 (unfinished)"], "moved_with_spin": false, "rise_in_the_cell's_pressure_from_start_to_top_GPa": 1.4}}, {"cell": 1, "solution_energy_eV": {"r²SCAN": 0.72, "PBEsol": 0.61, "RPBE": 0.8}, "barrier_eV": {"r²SCAN": 1.5, "PBEsol": 1.41, "RPBE": 1.4}, "top_over_the_element_eV": {"r²SCAN": 2.22, "PBEsol": 2.01, "RPBE": 2.2}, "end_over_start_eV": {"r²SCAN": 0.53, "PBEsol": 0.52, "RPBE": 0.44}, "log10_of_the_hop's_rate_per_s": {"100 °C": {"r²SCAN": -7.4, "PBEsol": -6.1, "RPBE": -6.0, "spread": 1.4}, "400 °C": {"r²SCAN": 1.9, "PBEsol": 2.6, "RPBE": 2.7, "spread": 0.8}}, "in_r²SCAN": {"start's_distance_from_the_void_Å": 0.3, "at_the_start": {"neighbours": {"N": {"count": 3, "shortest_Å": 2.06, "mean_Å": 2.16}, "Ta": {"count": 10, "shortest_Å": 2.68, "mean_Å": 3.0}}, "charge_e": 1.59, "volume_Å³": 5.1, "moment_μB": 0.0, "atoms_near": "N -0.18 1.30 -1.59; N -0.77 -0.69 1.94; N -1.26 -1.17 -1.40; Ta 1.54 -1.70 1.39; Ta -2.35 -1.33 0.31; Ta -0.90 2.67 -0.21; Ta 2.07 1.40 -1.35; Ta 0.66 0.71 2.69; Ta 0.04 -0.34 -2.84; Ta -2.45 0.57 -1.98; Ta -0.14 -2.99 -1.12; Ta 2.58 -1.59 -1.13; N 3.04 1.62 0.51; Ta 1.47 3.05 1.08; N 1.13 -2.19 -2.59; N 2.49 -0.24 2.55"}, "host_atoms_displaced_over_1_Å_at_the_start": {}, "rise_in_the_cell's_pressure_on_insertion_GPa": 1.54, "estimated_change_at_a_relaxed_volume_eV": {"solution_energy": -0.05, "barrier": -0.03}, "at_the_top": {"neighbours": {"N": {"count": 2, "shortest_Å": 1.9, "mean_Å": 1.96}, "Ta": {"count": 8, "shortest_Å": 2.47, "mean_Å": 2.86}}, "charge_e": 1.52, "volume_Å³": 5.1, "moment_μB": 0.0}, "moving_most_across_the_top": "the guest", "at_the_end": {"neighbours": {"N": {"count": 2, "shortest_Å": 1.94, "mean_Å": 1.99}, "Ta": {"count": 8, "shortest_Å": 2.56, "mean_Å": 2.82}}, "charge_e": 1.54, "volume_Å³": 4.9, "moment_μB": 0.0}, "jump_Å": 2.87, "neighbours_left_behind": 8, "other_atoms_that_moved_over_1_Å": ["N 1.0"], "band": [[0.0, 0.0], [0.5, 0.44], [1.3, 1.03], [2.0, 1.49], [2.6, 1.19], [3.1, 0.9], [3.0, 0.76], [2.9, 0.56]], "other_bands'_tops_eV": ["1.49", "1.51", "2.60 (unfinished)"], "moved_with_spin": false, "rise_in_the_cell's_pressure_from_start_to_top_GPa": 0.4}}, {"cell": 2, "solution_energy_eV": {"r²SCAN": 1.79, "PBEsol": 1.86, "RPBE": 1.78}, "barrier_eV": {"r²SCAN": 1.02, "PBEsol": 0.91, "RPBE": 0.97}, "top_over_the_element_eV": {"r²SCAN": 2.81, "PBEsol": 2.77, "RPBE": 2.75}, "end_over_start_eV": {"r²SCAN": 0.63, "PBEsol": 0.52, "RPBE": 0.53}, "log10_of_the_hop's_rate_per_s": {"100 °C": {"r²SCAN": -0.9, "PBEsol": 0.5, "RPBE": -0.2, "spread": 1.4}, "400 °C": {"r²SCAN": 5.5, "PBEsol": 6.3, "RPBE": 5.9, "spread": 0.8}}, "in_r²SCAN": {"start's_distance_from_the_void_Å": 3.0, "at_the_start": {"neighbours": {"N": {"count": 3, "shortest_Å": 1.95, "mean_Å": 2.09}, "Ta": {"count": 9, "shortest_Å": 2.53, "mean_Å": 2.94}}, "charge_e": 1.58, "volume_Å³": 4.8, "moment_μB": 0.0, "atoms_near": "N 1.65 -0.85 -0.60; N 1.03 0.46 1.70; N -1.24 -1.76 -0.77; Ta -2.17 -0.87 0.97; Ta 2.18 1.37 0.26; Ta -1.05 -0.27 -2.48; Ta -2.03 1.90 0.12; Ta 1.98 -1.71 1.30; N -1.42 1.85 -1.86; Ta -0.23 -0.47 3.03; Ta 0.91 -2.60 -1.51; N -1.82 1.10 2.32; N 1.74 2.22 -1.59; Ta 0.24 3.28 -0.52; Ta 0.11 2.37 2.43"}, "host_atoms_displaced_over_1_Å_at_the_start": {}, "rise_in_the_cell's_pressure_on_insertion_GPa": 2.65, "estimated_change_at_a_relaxed_volume_eV": {"solution_energy": -0.14, "barrier": 0.0}, "at_the_top": {"neighbours": {"N": {"count": 3, "shortest_Å": 2.05, "mean_Å": 2.2}, "Ta": {"count": 9, "shortest_Å": 2.49, "mean_Å": 2.94}}, "charge_e": 1.58, "volume_Å³": 4.8, "moment_μB": 0.0}, "moving_most_across_the_top": "the guest", "at_the_end": {"neighbours": {"N": {"count": 1, "shortest_Å": 2.13, "mean_Å": 2.13}, "Ta": {"count": 8, "shortest_Å": 2.51, "mean_Å": 2.7}}, "charge_e": 1.49, "volume_Å³": 4.9, "moment_μB": 0.0}, "jump_Å": 2.6, "neighbours_left_behind": 7, "other_atoms_that_moved_over_1_Å": [], "band": [[0.0, 0.0], [0.2, 0.13], [0.6, 0.42], [1.1, 0.77], [1.6, 0.95], [2.3, 0.67], [2.6, 0.57]], "other_bands'_tops_eV": ["0.95", "0.95", "2.55 (unfinished)", "3.47 (unfinished)"], "moved_with_spin": false, "rise_in_the_cell's_pressure_from_start_to_top_GPa": -0.03}}, {"cell": 2, "took_the_site_of_a_host_atom": "N", "solution_energy_eV": {"r²SCAN": 1.16, "PBEsol": 1.1, "RPBE": 1.11}, "barrier_eV": {"r²SCAN": 2.71, "PBEsol": 2.55}, "top_over_the_element_eV": {"r²SCAN": 3.88, "PBEsol": 3.65, "RPBE": 3.69}, "end_over_start_eV": {"r²SCAN": 1.3, "PBEsol": 1.55, "RPBE": 1.22}, "log10_of_the_hop's_rate_per_s": {"100 °C": {"r²SCAN": -23.8, "PBEsol": -21.5, "RPBE": -21.9, "spread": 2.3}, "400 °C": {"r²SCAN": -7.2, "PBEsol": -5.9, "RPBE": -6.1, "spread": 1.3}}, "in_r²SCAN": {"start's_distance_from_the_void_Å": 1.7, "at_the_start": {"neighbours": {"N": {"count": 3, "shortest_Å": 2.1, "mean_Å": 2.27}, "Ta": {"count": 8, "shortest_Å": 2.75, "mean_Å": 2.96}}, "charge_e": 1.57, "volume_Å³": 5.6, "moment_μB": 0.0, "atoms_near": "N -0.10 1.65 -1.30; N -2.02 -1.01 -0.11; N -0.84 -0.42 2.27; Ta -1.03 -2.29 1.12; Ta -0.05 0.23 -2.79; Ta -0.94 2.65 0.41; Ta 1.21 -0.61 2.52; N -2.45 1.44 -0.47; Ta -2.60 0.40 1.38; Ta 2.01 1.78 -1.31; Ta 2.97 -0.48 -0.14; N -0.11 -2.89 -0.86; N 2.61 1.37 0.68; N 2.42 -1.90 -1.63; Ta -1.92 -2.33 -1.73"}, "host_atoms_displaced_over_1_Å_at_the_start": {"N": 2}, "rise_in_the_cell's_pressure_on_insertion_GPa": 3.31, "estimated_change_at_a_relaxed_volume_eV": {"solution_energy": -0.22, "barrier": -0.03}, "at_the_top": {"neighbours": {"N": {"count": 3, "shortest_Å": 2.03, "mean_Å": 2.32}, "Ta": {"count": 9, "shortest_Å": 2.82, "mean_Å": 2.98}}, "charge_e": 1.55, "volume_Å³": 5.7, "moment_μB": 0.0}, "moving_most_across_the_top": "Ta, 2.8 Å from the guest", "at_the_end": {"neighbours": {"N": {"count": 3, "shortest_Å": 2.09, "mean_Å": 2.21}, "Ta": {"count": 10, "shortest_Å": 2.83, "mean_Å": 3.07}}, "charge_e": 1.61, "volume_Å³": 5.5, "moment_μB": 0.0}, "jump_Å": 2.15, "neighbours_left_behind": 6, "other_atoms_that_moved_over_1_Å": ["Ta 2.7", "Ta 1.6"], "band": [[0.0, 0.0], [0.1, 0.53], [0.1, 0.47], [0.5, 0.7], [0.7, 1.82], [1.0, 2.62], [1.2, 2.3], [1.4, 1.79], [2.1, 1.33], [2.2, 1.28], [2.1, 1.13]], "other_bands'_tops_eV": ["4.13", "4.13", "3.29 (unfinished)"], "moved_with_spin": false, "rise_in_the_cell's_pressure_from_start_to_top_GPa": 0.23}}, {"cell": 3, "doubts": ["Some of these results are doubtful; see the notes after them."], "solution_energy_eV": {"r²SCAN": -1.07, "PBEsol": -1.13, "RPBE": -0.79}, "barrier_eV": {"r²SCAN": 2.81, "PBEsol": 2.85, "RPBE": 2.4}, "top_over_the_element_eV": {"r²SCAN": 1.74, "PBEsol": 1.73, "RPBE": 1.62}, "end_over_start_eV": {"r²SCAN": 2.22, "PBEsol": 2.3, "RPBE": 1.87}, "log10_of_the_hop's_rate_per_s": {"100 °C": {"r²SCAN": -25.1, "PBEsol": -25.6, "RPBE": -19.6, "spread": 6.0}, "400 °C": {"r²SCAN": -7.9, "PBEsol": -8.2, "RPBE": -4.9, "spread": 3.3}}, "host_settled_by_eV": {"r²SCAN": 1.31}, "in_r²SCAN": {"start's_distance_from_the_void_Å": 0.1, "at_the_start": {"neighbours": {"N": {"count": 3, "shortest_Å": 2.08, "mean_Å": 2.12}, "Ta": {"count": 10, "shortest_Å": 2.74, "mean_Å": 2.96}}, "charge_e": 1.63, "volume_Å³": 4.7, "moment_μB": 0.0}, "host_atoms_displaced_over_1_Å_at_the_start": {"N": 1}, "rise_in_the_cell's_pressure_on_insertion_GPa": 0.8, "estimated_change_at_a_relaxed_volume_eV": {"solution_energy": -0.03, "barrier": -0.18}, "at_the_top": {"neighbours": {"N": {"count": 3, "shortest_Å": 1.93, "mean_Å": 2.05}, "Ta": {"count": 9, "shortest_Å": 2.67, "mean_Å": 2.95}}, "charge_e": 1.61, "volume_Å³": 4.7, "moment_μB": 0.0, "atoms_near": "N 0.27 0.56 1.82; N 1.62 1.22 -0.55; N -1.23 -1.65 0.55; Ta 1.43 -0.04 -2.25; Ta -1.34 -1.79 -1.53; Ta 0.08 -1.76 2.11; Ta -0.04 2.55 -1.11; Ta -2.71 0.98 -0.50; Ta 1.86 1.94 1.33; Ta -1.21 2.22 1.86; Ta -1.28 0.49 -2.96; Ta 2.31 -2.22 -0.75; N 0.72 -3.31 -0.03; N -1.91 2.87 -0.17"}, "moving_most_across_the_top": "Ta, 2.9 Å from the guest", "at_the_end": {"neighbours": {"N": {"count": 3, "shortest_Å": 1.94, "mean_Å": 2.19}, "Ta": {"count": 9, "shortest_Å": 2.66, "mean_Å": 2.92}}, "charge_e": 1.58, "volume_Å³": 4.9, "moment_μB": 0.0}, "jump_Å": 3.84, "neighbours_left_behind": 9, "other_atoms_that_moved_over_1_Å": ["Ta 1.8"], "band": [[0.0, 0.0], [0.0, 0.23], [0.1, 0.65], [0.2, 1.01], [1.3, 1.34], [2.2, 1.3], [2.7, 1.48], [3.0, 2.48], [3.3, 2.92], [3.4, 2.63], [3.8, 2.32]], "other_bands'_tops_eV": ["4.51", "4.67", "3.47 (unfinished)", "3.97 (unfinished)"], "proposed_paths_that_gave_no_band": 1, "moved_with_spin": false, "rise_in_the_cell's_pressure_from_start_to_top_GPa": 1.93}, "notes_on_the_results": {"doubts": ["The host settled by 1.3 eV around this guest, so its cell is no longer quite the one that other guests met."]}}, {"cell": 3, "doubts": ["Some of these results are doubtful; see the notes after them."], "solution_energy_eV": {"r²SCAN": 0.73, "PBEsol": 0.6, "RPBE": 0.89}, "barrier_eV": {"r²SCAN": 1.69, "PBEsol": 1.78, "RPBE": 1.45}, "top_over_the_element_eV": {"r²SCAN": 2.41, "PBEsol": 2.39, "RPBE": 2.33}, "end_over_start_eV": {"r²SCAN": -0.87, "PBEsol": -0.82, "RPBE": -0.95}, "log10_of_the_hop's_rate_per_s": {"100 °C": {"r²SCAN": -9.9, "PBEsol": -11.2, "RPBE": -6.6, "spread": 4.6}, "400 °C": {"r²SCAN": 0.5, "PBEsol": -0.2, "RPBE": 2.3, "spread": 2.5}}, "host_settled_by_eV": {"r²SCAN": 1.06}, "in_r²SCAN": {"start's_distance_from_the_void_Å": 1.4, "at_the_start": {"neighbours": {"N": {"count": 4, "shortest_Å": 2.09, "mean_Å": 2.2}, "Ta": {"count": 10, "shortest_Å": 2.64, "mean_Å": 2.94}}, "charge_e": 1.64, "volume_Å³": 4.7, "moment_μB": 0.0}, "host_atoms_displaced_over_1_Å_at_the_start": {"N": 5, "Ta": 2}, "rise_in_the_cell's_pressure_on_insertion_GPa": 1.06, "estimated_change_at_a_relaxed_volume_eV": {"solution_energy": -0.05, "barrier": -0.13}, "at_the_top": {"neighbours": {"N": {"count": 3, "shortest_Å": 2.09, "mean_Å": 2.21}, "Ta": {"count": 10, "shortest_Å": 2.79, "mean_Å": 3.08}}, "charge_e": 1.66, "volume_Å³": 5.2, "moment_μB": 0.0, "atoms_near": "N -0.73 0.00 -1.96; N -0.11 0.52 2.19; N 0.52 2.15 -0.58; N 1.99 -1.57 0.42; Ta -0.77 -2.06 -1.72; Ta 0.91 2.23 1.43; N -2.73 0.72 0.33; Ta 1.91 -0.36 2.12; Ta -2.50 -1.43 0.67; Ta 0.31 -2.89 0.91; Ta 2.23 1.43 -1.61; Ta -0.60 2.08 -2.32; Ta -2.83 0.27 -1.74; Ta -0.97 -1.33 2.92; Ta -2.15 1.24 2.26"}, "moving_most_across_the_top": "Ta, 3.1 Å from the guest", "at_the_end": {"neighbours": {"N": {"count": 3, "shortest_Å": 2.21, "mean_Å": 2.24}, "Ta": {"count": 10, "shortest_Å": 2.86, "mean_Å": 3.12}}, "charge_e": 1.65, "volume_Å³": 5.5, "moment_μB": 0.0}, "jump_Å": 2.24, "neighbours_left_behind": 7, "other_atoms_that_moved_over_1_Å": ["Ta 2.6"], "band": [[0.0, 0.0], [0.2, 0.33], [0.4, 1.14], [0.7, 1.63], [1.0, 1.47], [1.5, 1.05], [1.7, 0.63], [1.9, -0.46], [2.1, -0.84], [2.2, -0.94]], "other_bands'_tops_eV": ["1.63", "3.58 (unfinished)", "4.44 (unfinished)", "4.45 (unfinished)"], "moved_with_spin": false, "rise_in_the_cell's_pressure_from_start_to_top_GPa": 1.29}, "notes_on_the_results": {"doubts": ["The host settled by 1.1 eV around this guest, so its cell is no longer quite the one that other guests met."]}}], "run_times": ["a search for paths on the learned potential PET-MAD-S 1.6 (109 atoms): 5,063 s on 16 vCPUs (AMD EPYC).", "r²SCAN relaxations and elastic bands in our DFT code, for a guest in a void, 16 runs (109 atoms): 35 to 96 s each on one H200.", "searches for saddles and their ends with a learned potential, and not DFT, 8 runs (109 atoms): 36 to 139 s each on one shared H100.", "a search for paths on the learned potential PET-MAD-S 1.6, 4 runs (109 atoms): 1,926 to 3,030 s each on 4 vCPUs (AMD EPYC, AMD EPYC 9755).", "searches for lower electronic states, and single points in r²SCAN, PBEsol and RPBE, in our DFT code, 10 runs (108 to 109 atoms): 46 to 147 s each on one H200.", "r²SCAN relaxations and elastic bands in our DFT code, for a guest in a void, 3 runs (109 atoms): 36 to 103 s each on one H100.", "searches for lower electronic states, and single points in r²SCAN, PBEsol and RPBE, in our DFT code, 2 runs (108 to 109 atoms): 56 to 151 s each on one H100.", "r²SCAN relaxation of an element's crystal in our DFT code (2 atoms): 7 s on 8 vCPUs (AMD EPYC).", "PBEsol relaxation of an element's crystal in our DFT code (2 atoms): 6 s on 8 vCPUs (AMD EPYC).", "RPBE relaxation of an element's crystal in our DFT code (2 atoms): 7 s on 8 vCPUs (AMD EPYC)."]}